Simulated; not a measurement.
{"property": "capture of carriers at a defect's level", "host": "Hf₀.₅Zr₀.₅O₂ in hafnia's polar orthorhombic form, with Hf and Zr in alternate (001) planes", "formula": "HfZrO4", "space_group": "Pc", "defect": "an interstitial O next to an interstitial O", "symbol": "O_i–O_i", "level": "(+2/+1)", "method": "Every value is calculated by DFT, and not measured, in our plane-wave PAW DFT code. Each is under its method's name: the screened hybrid HSE06; DD-r²SCAN, which is r²SCAN with a share of 1/ε∞ = 0.205 of unscreened exact exchange; the middle-range hybrid HISS; or plain r²SCAN, whose gap is too narrow. The cell has 144 sites, on r²SCAN's lattice, with one mean-value k-point and smooth cutoffs centred on 510 eV (HSE06 and HISS) and 540 eV (DD-r²SCAN and r²SCAN). Each charge's start came from a search of many sites, shapes and spins in r²SCAN and HSE06, on an earlier build. HSE06 relaxed those starts. To find two states that a downhill path joins, one charge's structure is then given the other charge and relaxed. Each method relaxed both states at those spins, and followed each along the line through the minima, with closed shells kept unpolarised. Lower electronic states were searched for at both minima's structures, and not at the other points. The points take a looser SCF tolerance than the default, which moved a test's energy by under 0.2 meV. Where the carrier leaves its orbital on the defect, the difference of the two curves is extended as a straight line. Levels have Kumagai and Oba's correction (Phys. Rev. B 89, 195205), and count from that method's own band edges. The ions beyond the cell are added, as a second vibration that a point charge displaces, to the relaxation energies, Huang–Rhys factors, light, barriers and cross-sections. Cross-sections follow Alkauskas, Yan and Van de Walle (Phys. Rev. B 90, 075202), on each method's anharmonic curves. All take HSE06's electron–phonon coupling with the bands within 26 meV of the edge, uncorrected for the cell's charge, and a point charge's Sommerfeld factor at HSE06's harmonic mean mass. That analysis is by our own code. There is no spin–orbit coupling, dispersion term, vibrational entropy or narrowing of the gap by vibrations.", "lab_check": {"result": "This kind missed most of the marks that were set before it was compared with measurements. Only its levels passed. The figures are HSE06's, mostly for Si, Ge and GaN, and no gate oxide or silicon nitride was checked.", "levels": "Passed in HSE06 and DD-r²SCAN, and missed in the other two. 55 of 57 were found, and missed by 0.13 eV on average (10% of the gap), and by up to 0.67. DD-r²SCAN's missed by 0.13, HISS's by 0.18 and r²SCAN's by 0.28. Differences within a host missed by 0.14 eV, which is 90% of their mean size, though those over 0.2 eV had the right sign in 93% of pairs. The only three in oxides (Ga₂O₃ and ZnO) were all about 0.4 eV too shallow (34 to 71% of their depth). HSE06's gaps of GaN and AlN are 8% too narrow, and the other hybrids' 5 to 16% too wide. Oxides' gaps may be further off.", "relaxation_energies": "Missed. 20 were too large by 0.17 eV on average (53% of the measured mean), as an offset and not a factor, and the other hybrids' were larger still. In GaN about 0.07 eV of that comes from how the measured ones are defined. Changes within a host were good to 28%, and those over 0.1 eV had the right sign in 96% of pairs. Ten phonon energies were 37% too low, largely as they leave out the ions beyond the cell.", "light": "Missed. All 16 energies were too low, by 0.45 eV on average (17%; DD-r²SCAN's missed by 12% and HISS's by 11%) and by up to 1.3 in ZnO, though changes over 0.2 eV within a host all had the right sign. Ten widths in GaN were within 11% on average, but their order was unreliable.", "cross_sections": "Missed badly. 30 of 44 got a value. The 16 that release under three times their relaxation energy were off by a median factor of 10, and by up to 10⁵. The other 14 were off by a median factor of about 6,000, and by up to 10¹⁰ or more, nearly all too low, as were all 7 at attractive centres.", "barriers": "Missed. The cross-sections' own had a value for only 11, which missed by 0.02 eV on average, or as much as their size. Of the 16 classical barriers on the curves, 8 were under 0.1 eV, and the rest were 0.12 to 2.3 eV. So a high barrier or a small cross-section here doesn't show that the real capture is slow."}, "known_error": "A random sample, of 69 levels of 25 defects, was repeated in HSE06 in a cell about twice as large, at one k-point. In gaps over 2 eV the levels moved by 0.3% of the gap on average, the relaxation energies by 1.5% of their mean and the barriers by 5% of theirs. In narrower gaps those were 1.3%, 7% and 27%, the last mostly in a few cases. Cross-sections typically moved under twofold, but at worst by over 10⁵ (in Ge). By the later, fuller set of those repeats, about one in nine distances between the minima, and one in seven Huang–Rhys factors, moved by 10% or more. Searching 26 crossings in all coordinates changed their barriers by about 20% of their mean, and lowered 5 by over 0.1 eV. In a small cell, VASP's HSE06 repeated 172 sums of the two relaxation energies to 0.3% of their mean in the wider gaps, and to 0.5% in the narrower. In one more it ended in another electronic state, and was 55% higher. A barrier that rests on an extended curve is rough. Searching 61 defects again, with three times the random moves, found a lower state at 7 of their 183 stable charges (4%).", "definitions": "Q is the mass-weighted distance along the straight line from the higher charge's minimum (x = 0) to the lower's (x = 1). A charge's relaxation energy is its energy at the other's structure above its own minimum. Its phonon energy is from the cell's curvature along Q about that minimum, and its Huang–Rhys factor counts the phonons in its relaxation. A barrier on the curves is the least classical energy at which the two states meet, with the carrier at its band's edge. Tunnelling or a crossing off the line can make a real activation energy far lower, and a repulsive centre's field adds to it. Marcus's is (released − λ)²/4λ, for the mean relaxation energy λ, where the two are within twofold. A capture is inverted if it releases more than the final charge's relaxation energy. Light's energies are vertical ones, between the level and that band's edge. They're given where they lie in the gap and both charges keep the carrier on the defect, and don't show that it glows. A width is at half height, for a Gaussian. It takes one vibration along the line for all those in the cell, and so is narrower than they would give wherever soft and stiff ones both take part. A cross-section is for direct capture by many phonons alone, into one final structure, and is the coefficient over √(3kT/m), with the density-of-states mass. It leaves out capture through excited or hydrogen-like states, other vibrations, Auger capture and light, so a real one can be far larger. The carrier is taken to be in its band, though many oxides trap holes by themselves. A host's atom between the sites, with an empty site beside it, has sometimes just swung aside by about 1 Å, with its bonds whole. A small v is a vacancy.", "notes_with_values_in_HSE06_unless_they_name_another_method": ["In this host HSE06 traps a hole with no defect, about 0.35 eV from its band's edge. So a defect binds one only by as much as its level is deeper than that.", "Some of these results are doubtful; see the notes after them."], "band_gap_eV": {"HSE06": 5.62, "DD-r²SCAN": 6.33, "HISS": 6.49, "r²SCAN": 4.47}, "level_above_valence_band_eV": {"HSE06": 0.52, "DD-r²SCAN": 0.82, "HISS": 0.95, "r²SCAN": -0.15}, "distance_between_the_minima_u½Å": {"HSE06": 2.79, "DD-r²SCAN": 2.78, "HISS": 2.86, "r²SCAN": 2.31}, "longest_move_of_an_atom_Å": {"HSE06": 0.17, "DD-r²SCAN": 0.16, "HISS": 0.16, "r²SCAN": 0.25}, "part_of_each_relaxation_energy_from_ions_beyond_the_cell_eV": 0.29, "states": [{"charge": 2, "net_spin_μB": 0, "structure_in_HSE06": "One O lies 0.79 Å from a 3-fold site of O, with 1 O at 1.30 Å, 1 Zr at 2.18 Å and 1 Hf at 2.21 Å. One O lies 0.69 Å from a 3-fold site of O, with 1 O at 1.30 Å, 1 Zr at 2.17 Å and 1 Hf at 2.19 Å. Those two atoms are 2.54 Å apart. Of the host's other atoms, these have drawn together: Zr–O from 3.45 to 2.84 Å. Of the host's other atoms, these have drawn apart: Zr–O from 2.16 to 3.08 Å and Zr–O from 2.16 to 3.05 Å.", "relaxation_is_a_rough_one_from_an_extended_curve_in": "HSE06, DD-r²SCAN and r²SCAN", "relaxation_energy_eV": {"HSE06": 1.05, "DD-r²SCAN": 1.12, "HISS": 1.32, "r²SCAN": 0.58}, "phonon_energy_meV": {"HSE06": 31, "DD-r²SCAN": 32, "HISS": 34, "r²SCAN": 22}, "Huang_Rhys_factor": {"HSE06": 28.0, "DD-r²SCAN": 29.0, "HISS": 34.0, "r²SCAN": 17.0}}, {"charge": 1, "net_spin_μB": 1, "structure_in_HSE06": "One O lies 0.79 Å from a 3-fold site of O, with 1 O at 1.42 Å, 1 Zr at 2.10 Å and 1 Hf at 2.13 Å. One O lies 0.70 Å from a 3-fold site of O, with 1 O at 1.30 Å, 2 Hf at 2.16 to 2.21 Å and 1 Zr at 2.83 Å. Those two atoms are 2.59 Å apart. Of the host's other atoms, these have drawn together: O–Zr from 3.45 to 2.74 Å. Of the host's other atoms, these have drawn apart: O–Hf from 2.14 to 2.99 Å and Zr–O from 2.16 to 3.03 Å.", "relaxation_energy_eV": {"HSE06": 1.12, "DD-r²SCAN": 1.19, "HISS": 1.42, "r²SCAN": 0.77}, "phonon_energy_meV": {"HSE06": 32, "DD-r²SCAN": 33, "HISS": 34, "r²SCAN": 28}, "Huang_Rhys_factor": {"HSE06": 30.0, "DD-r²SCAN": 31.0, "HISS": 37.0, "r²SCAN": 21.0}}], "electron_capture": {"reaction": "O_i–O_i(+2) + e⁻ → O_i–O_i(+1)", "centre": "attractive", "energy_released_eV": {"HSE06": 5.1, "DD-r²SCAN": 5.51, "HISS": 5.55, "r²SCAN": 4.61}, "barrier_rests_on_an_extended_curve_in": "HSE06, DD-r²SCAN, HISS and r²SCAN", "barrier_on_the_curves_eV": {"HSE06": "over 2.5", "DD-r²SCAN": "over 2.5", "HISS": "over 2.5", "r²SCAN": "over 2.5"}, "Marcus's_barrier_eV": {"HSE06": "over 2.5", "DD-r²SCAN": "over 2.5", "HISS": "over 2.5", "r²SCAN": "over 2.5"}, "emitted_light_eV": {"HSE06": 3.98, "DD-r²SCAN": 4.33, "HISS": 4.13, "r²SCAN": 3.84}, "its_width_at_0_K_eV": {"HISS": 0.56, "r²SCAN": 0.47}, "doubts_on_the_cross_section": "In HSE06 the capture releases over three times its relaxation energy, where one vibration gives far too little, and other routes usually take over. The coupling was taken at a minimum beyond the stretch over which the curves follow one orbital, so it may be another orbital's. An attractive centre often captures much faster through its hydrogen-like states.", "direct_multiphonon_cross_section_at_300_K_cm²": {"HSE06": "under 1e-24", "DD-r²SCAN": "under 1e-24", "HISS": "under 1e-24", "r²SCAN": "under 1e-24"}, "in_HSE06": {"coupling_eV_per_u½Å": 0.017, "coupling_taken_at": "O_i–O_i(+2)", "Sommerfeld_factor_at_300_K": 18.0}}, "hole_capture": {"reaction": "O_i–O_i(+1) + h⁺ → O_i–O_i(+2)", "centre": "repulsive", "energy_released_eV": {"HSE06": 0.52, "DD-r²SCAN": 0.82, "HISS": 0.95, "r²SCAN": -0.15}, "barrier_rests_on_an_extended_curve_in": "DD-r²SCAN", "barrier_on_the_curves_eV": {"HSE06": 0.08, "DD-r²SCAN": 0.02, "HISS": 0.03}, "Marcus's_barrier_eV": {"HSE06": 0.07, "DD-r²SCAN": 0.02, "HISS": 0.03, "r²SCAN": 0.25}, "absorbed_light_that_frees_the_carrier_eV": {"HSE06": 1.64, "DD-r²SCAN": 2.0, "HISS": 2.36, "r²SCAN": 0.62}, "doubts_on_the_cross_section": "The coupling was taken at a minimum beyond the stretch over which the curves follow one orbital, so it may be another orbital's.", "direct_multiphonon_cross_section_at_300_K_cm²": {"HSE06": 1.8e-18, "DD-r²SCAN": 1.4e-17, "HISS": 1e-17, "r²SCAN": 1.2e-21}, "its_range_among_the_hybrids_in_decades": 0.9, "in_HSE06": {"coupling_eV_per_u½Å": 0.0091, "coupling_taken_at": "O_i–O_i(+2)", "Sommerfeld_factor_at_300_K": 0.016, "coefficient_at_300_K_cm³_per_s": 1.3e-11, "cross_section_cm²": {"150 K": 2.4e-19, "450 K": 5e-18}, "its_activation_energy_near_300_K_eV": 0.07}}, "agreement_between_methods": {"the_level_lies": {"in the gap's lower half": "HSE06, DD-r²SCAN and HISS", "outside the gap": "r²SCAN"}, "the_lower_barrier_on_the_curves_is": {"the hole's": "HSE06, DD-r²SCAN, HISS and r²SCAN"}, "the_electron's_capture_is": {"inverted": "HSE06, DD-r²SCAN, HISS and r²SCAN"}, "the_hole's_capture_is": {"not inverted": "HSE06, DD-r²SCAN, HISS and r²SCAN"}, "range_of_λ_among_the_hybrids_as_percent_of_its_mean": 24}, "atoms_in_HSE06": {"orbital_that_takes_the_carrier": "By Löwdin's projections at x = 0.5 and one k-point, which can make like atoms differ, it has 39% on O2 (mostly p) and 36% on O3 (mostly p), and 2% on the half of the atoms that is furthest from the defect.", "bonds_and_near_distances_that_change_most_Å_from_+2_to_+1": ["O3–Zr4 2.909 → 2.741", "Zr3–O2 3.070 → 2.932", "O3–O2 1.297 → 1.421", "Hf3–O2 3.083 → 2.984", "Zr2–O2 2.177 → 2.095", "O3–Hf3 2.232 → 2.152"], "columns": "atom | place at x = 0, in Å from the defect's middle | move to x = 1, in Å | moments at x = 0 and 1, in μB | Bader charges likewise", "nearest_atoms": ["O1 | 1.27 0.02 0.00 | -0.04 0.01 0.00 | 0.48 0.49 | -0.37 -0.37", "O2 | -1.27 -0.02 0.00 | -0.08 -0.01 -0.04 | -0.43 0.01 | -0.40 -0.71", "O3 | -1.74 0.28 1.17 | 0.06 0.11 0.10 | -0.40 0.03 | -0.43 -0.72", "O4 | 0.90 -0.29 1.21 | -0.01 0.02 0.01 | 0.33 0.33 | -0.48 -0.48", "Zr1 | 1.57 -1.44 -1.57 | -0.02 0.00 0.01 | 0.01 0.01 | 2.72 2.71", "Zr2 | -1.07 1.50 -1.55 | 0.00 -0.05 0.05 | 0.00 0.00 | 2.72 2.73", "Hf1 | 1.95 1.60 1.36 | 0.00 0.00 0.00 | 0.00 0.00 | 2.75 2.75", "Hf2 | -0.84 -1.66 1.42 | -0.07 0.12 -0.03 | 0.01 0.01 | 2.73 2.75", "O5 | 3.58 0.43 0.57 | 0.00 0.00 0.00 | 0.06 0.04 | -1.34 -1.35", "O6 | -0.17 -0.26 -2.17 | 0.00 -0.01 -0.03 | 0.03 0.02 | -1.33 -1.33", "O7 | 2.44 0.32 -2.15 | -0.01 0.00 0.01 | 0.00 0.00 | -1.35 -1.35", "O8 | 0.21 2.36 -0.06 | 0.02 0.02 0.01 | 0.01 0.01 | -1.38 -1.38", "O9 | -2.40 -2.33 0.04 | -0.03 -0.06 0.00 | -0.01 0.00 | -1.38 -1.38", "O10 | -2.84 0.39 -2.07 | -0.02 0.00 -0.06 | -0.02 0.00 | -1.35 -1.36", "Zr3 | -3.74 -1.29 -1.30 | 0.04 0.02 0.02 | 0.00 0.00 | 2.75 2.75", "Hf3 | -3.61 1.50 1.32 | 0.06 -0.04 0.00 | -0.01 0.00 | 2.76 2.77", "O11 | -3.01 0.45 3.18 | -0.02 0.03 0.07 | -0.01 0.00 | -1.35 -1.35", "Zr4 | -1.17 1.36 3.81 | 0.00 -0.01 -0.02 | 0.00 0.00 | 2.75 2.75"]}, "curves_in_HSE06": {"columns": "x | Q in u½Å | the cell's energy in eV above its own minimum, of O_i–O_i(+2) | of O_i–O_i(+1). Brackets mark a point that the curve leaves out, as one charge's electrons are changing their state there or before it, and a dash one that wasn't obtained.", "points": ["-1.76 | -4.89 | 2.565 | (4.381)", "-1.26 | -3.52 | 1.383 | (2.999)", "-0.82 | -2.28 | 0.596 | (2.035)", "-0.40 | -1.13 | 0.146 | (1.382)", "0.00 | 0.00 | 0.000 | (0.835)", "0.25 | 0.70 | 0.054 | 0.505", "0.50 | 1.39 | 0.209 | 0.233", "0.75 | 2.09 | 0.443 | 0.059", "1.00 | 2.79 | (0.693) | 0.000", "1.39 | 3.86 | (0.905) | 0.141", "1.80 | 5.01 | – | 0.594", "2.23 | 6.22 | – | 1.385", "2.71 | 7.56 | – | 2.564"]}, "host_crystal": {"primitive_cell_Å": ["0.0000 5.0511 0.0000", "-0.0077 0.0000 5.0781", "5.2654 0.0000 -0.0080"], "supercell_matrix": [[-2, 1, -1], [1, -2, -1], [-1, -2, 1]], "nearest_image_Å": 12.5, "means_over_directions_in_r²SCAN": {"optical_permittivity": 4.88, "static_permittivity": 23.6, "mean_longitudinal_optical_phonon_meV": 83}, "masses_of_one_band_and_valley_in_HSE06": {"electron": {"density_of_states": 1.8, "harmonic_mean": 1.8}, "hole": {"density_of_states": 2.5, "harmonic_mean": 1.7}}}, "notes_on_the_results": {"notes_with_values_in_HSE06_unless_they_name_another_method": ["This O_i–O_i(+2) lies 0.76 eV above the lowest that was found at that charge, and so is metastable. The level between the two charges' lowest states is at 1.27 eV from the valence band's edge.", "O_i–O_i(+2) has opposed moments, and may be a broken-symmetry stand-in for its true spin state.", "O_i–O_i(+1) is never the lowest charge (a negative U), by at least 0.17 eV: +2 and 0 are equal at 1.10 eV from the valence band's edge.", "In HSE06, DD-r²SCAN and HISS O_i–O_i(+1) changes its electronic state on the way to the conduction band, probably as its remaining hole hops to the carrier's atom. Its curve is extended from before that change.", "In r²SCAN the level lies outside the gap, so one of the two charges would give up its carrier to a band.", "With no defect, this host traps two holes in HSE06 as an O–O bond, and this level is little deeper than that, if at all. "]}, "run_times": ["HSE06 relaxation and search for lower electronic states in our DFT code, 4 runs (146 atoms): 29 to 117 s each on one H100.", "HSE06 in our DFT code: both charges' relaxations, the points of both curves, and the searches for lower electronic states (146 atoms): 269 s on one H100.", "HSE06 relaxation of the perfect supercell, and band edges in the primitive cell, in our DFT code (144 atoms): 24 s on one H200.", "HSE06 electron–phonon couplings with the band edges in our DFT code (146 atoms): 173 s on one H100.", "DD-r²SCAN in our DFT code: both charges' relaxations, the points of both curves, and the searches for lower electronic states (146 atoms): 289 s on one H100.", "DD-r²SCAN relaxation of the perfect supercell, and band edges in the primitive cell, in our DFT code (144 atoms): 24 s on one H200.", "HISS in our DFT code: both charges' relaxations, the points of both curves, and the searches for lower electronic states (146 atoms): 333 s on one H100.", "HISS relaxation of the perfect supercell, and band edges in the primitive cell, in our DFT code (144 atoms): 34 s on one H200.", "r²SCAN in our DFT code: both charges' relaxations, the points of both curves, and the searches for lower electronic states (146 atoms): 1,397 s on 32 vCPUs (Intel Xeon 6975P-C).", "r²SCAN relaxation of the perfect supercell, and band edges in the primitive cell, in our DFT code (144 atoms): 17 s on 32 vCPUs (AMD EPYC)."]}